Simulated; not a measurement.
{"formula": "Ga2O3", "space_group": "R-3c", "property": "Seebeck coefficient against doping and temperature", "of": {"carriers": "electrons"}, "method": {"name": "Boltzmann equation at a constant relaxation time, on r²SCAN's bands with spin–orbit coupling", "program": "The DFT code and BoltzTraP2 26.3.1", "known_error": "In our only tests with gaps over 1 eV in r²SCAN, on three oxides and TiCoSb, whose gaps reach 2.2 eV, it fell short of all 14 measured coefficients, typically by a third."}, "notes": ["BoltzTraP2 interpolated the bands from 205 k-points that symmetry leaves distinct, and misses further points near the edges by about 3 meV.", "Each mass is that of one parabolic band with as many electrons and the same conductivity or Seebeck coefficient.", "The values without an axis are for grains of all orientations side by side.", "While one sign of carrier conducts, the coefficient depends on how the relaxation time changes with energy, and not on its length. The second set of values has scattering in proportion to the density of states, which in doped crystals missed measurements by more, nearly always falling short, and sometimes had the wrong sign.", "The highest power factor is sought among the dopings of 10¹⁷ to 10²¹ per cm³ that give the coefficient the carriers' own sign, and leave the Fermi level within 0.5 eV of the gap.", "Doping only moves the Fermi level in the static crystal's bands, which is crude at 10²¹ per cm³. Phonon drag and polarons are left out, and whether the crystal can be so doped or so heated isn't calculated.", "The remaining notes are on the crystal's structure and ground state.", "The measured crystal that matches it was made under high pressure, and may be only metastable at normal pressure.", "A real form can lie above another if it is made at high pressure or temperature. DFT can also misrank two forms, as r²SCAN puts rutile above anatase, and hcp Co above bcc.", "The gap in r²SCAN is typically 20 to 30% too narrow, by our tests."], "caution": "Some of these results are doubtful; see the notes after them.", "structure": {"cell": {"a": 4.984, "c": 13.443}, "sites": [["Ga", "12c", 0, 0, 0.1446], ["O", "18e", 0.3036, 0, 0.25]], "relaxed_in": "r²SCAN", "starting_structure": "a measured one from the Crystallography Open Database"}, "values": {"net_doping_per_cm3": [1e+18, 1e+19, 1e+20, 1e+21], "seebeck_coefficient_microvolt_per_K": {"300 K": [-318, -139, -37, null], "600 K": [-407, -217, -72, null], "900 K": [-461, -267, -103, null]}, "seebeck_coefficient_with_scattering_by_density_of_states_microvolt_per_K": {"300 K": [-270, -102, -20, null], "600 K": [-358, -172, -42, null], "900 K": [-410, -218, -65, null]}, "seebeck_coefficient_by_axis_microvolt_per_K": {"a": {"300 K": [-318, -139, -37, null], "600 K": [-408, -217, -72, null], "900 K": [-461, -267, -103, null]}, "c": {"300 K": [-318, -139, -37, null], "600 K": [-407, -216, -72, null], "900 K": [-461, -267, -103, null]}}, "conductivity_over_relaxation_time_1e18_per_ohm_m_s": {"300 K": [0.11, 1.1, 9.7, null], "600 K": [0.11, 1.0, 9.6, null], "900 K": [0.1, 1.0, 9.5, null]}, "conductivity_over_relaxation_time_by_axis_1e18_per_ohm_m_s": {"a": {"300 K": [0.11, 1.1, 9.8, null], "600 K": [0.11, 1.1, 9.7, null], "900 K": [0.1, 1.0, 9.5, null]}, "c": {"300 K": [0.11, 1.1, 9.5, null], "600 K": [0.1, 1.0, 9.4, null], "900 K": [0.1, 1.0, 9.3, null]}}, "fermi_level_above_the_conduction_band_bottom_eV": {"300 K": [-0.03, 0.06, 0.29, null], "600 K": [-0.11, 0.02, 0.28, null], "900 K": [-0.22, -0.03, 0.27, null]}, "conductivity_mass_in_electron_masses": {"300 K": [0.26, 0.26, 0.29, null], "600 K": [0.27, 0.27, 0.29, null], "900 K": [0.28, 0.28, 0.3, null]}, "seebeck_mass_in_electron_masses": {"300 K": [0.25, 0.25, 0.26, null], "600 K": [0.26, 0.26, 0.27, null], "900 K": [0.26, 0.26, 0.27, null]}, "highest_power_factor_over_relaxation_time_1e10_W_per_m_K2_s": {"300 K": 2.1, "600 K": 5.8, "900 K": 10}, "doping_at_that_power_factor_per_cm3": {"300 K": 1e+19, "600 K": 3e+19, "900 K": 6e+19}, "seebeck_coefficient_at_that_power_factor_microvolt_per_K": {"300 K": -129, "600 K": -131, "900 K": -135}, "gap_of_these_bands_eV": 3.55}, "ground_state": {"method": "r²SCAN", "program": "dft", "energy_above_hull_meV_per_atom": 18, "magnetic_order": "none"}, "notes_on_the_results": {"notes": ["The bands have a gap of 3.55 eV, against a gap of 3.55 eV without spin–orbit coupling.", "Within 0.3 eV of their bottom, the conduction bands have minima at Γ (one valley).", "A null Seebeck coefficient at one doping is where the Fermi level would lie over 0.5 eV beyond the gap, which wasn't calculated.", "The remaining notes are on the crystal's structure and ground state.", "The crystal lies 18 meV per atom above another structure of this formula, a measured one (COD 2004987) in space group C2/m."]}, "run_times": {"this_property": ["r²SCAN+SOC single point with band energies, 2 runs (10 atoms, 98 k-points): 16 s (bands at 49 k-points) and 28 s (bands at 178 k-points) on 16 vCPUs (AMD EPYC).", "r²SCAN+SOC single point with band energies (10 atoms, 98 k-points, bands at 18 k-points): 31 s on 4 vCPUs (AMD EPYC).", "BoltzTraP2, band interpolation and Boltzmann transport (10 atoms, 10 bands, 205 irreducible k-points): 11 s on 4 vCPUs (AMD EPYC).", "BoltzTraP2, band interpolation and search for valleys (10 atoms, 10 bands, 205 irreducible k-points): 5 s on 4 vCPUs (AMD EPYC).", "Together these used 15 vCPU-minutes."]}}